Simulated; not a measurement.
{"material": "Zr3AlN", "space_group": "Cmcm (63)", "method": "Plane-wave PAW DFT in our DFT code, on a perfect, fully ordered crystal, which may really be disordered, or stable only at another pressure or temperature. The main method, r²SCAN, relaxed it at 0 K within its space group, and searched its primitive cell for a lower electronic or magnetic state. Its Fermi surface is in r²SCAN, PBEsol, LAK (the meta-GGA of Lebeda, Aschebrock and Kümmel), HSE06 and r²SCAN with spin–orbit coupling, all from that structure and any moments, with no further search. Spin–orbit coupling is left out unless it's named. The interpolated bands were cut into sheets at a row of energies, for a thermal mean at 295 K, and Chambers's formula was summed over the electrons' semiclassical orbits on them, without magnetic breakdown. Except in any section on phonons, the scattering isn't calculated. Every state is assumed to have either the same mean free path λ or the same relaxation time, whose size then cancels from the weak-field Hall coefficient. In r²SCAN with spin–orbit coupling the sheets are the program's coarser ones, since the run with the usual ones failed. The Hall tensors for assumed scattering in r²SCAN with spin–orbit coupling, at 295 K, and any bands' parts of them, come instead from further runs, in which our own code summed the weak-field limit of Chambers's formula over the sheets' triangles, with no orbits. Those sheets were cut at the usual accuracy, though in r²SCAN with spin–orbit coupling without the program's optional refinement.", "definitions": "The Hall tensor R is that of E = (R B) × J, and is negative for electrons. Its mean is a third of its trace. The Hall density is 1/|eR|, from that mean, and counts the carriers only for a single round pocket. ρλ is the resistivity times an equal path, and its mean is that of the mean conductivity. The Hall mobility is the size of the mean R over the mean resistivity, so in an anisotropic metal it mixes directions. It's left out where the anisotropy is extreme, or puts it above the mobility for every choice of axes. The ballistic conductance is per area of the named plane. x lies along a, y in the plane of a and b, and z at right angles to both.", "tests": "Our tests, as shares of a Hall tensor's largest component (or of 0.5e-10 m³/C, if that is more), for assumed scattering: in the main method, finer meshes and sheets moved about 4,000 metals' tensors at 0 K by a median 0.3%, about one in 100 by over 10%, and the worst by 56%. Our own sum over the triangles stands in for the orbits where the usual sheets failed, where ρλ differs over tenfold between directions, or where the tensors at 0 and 295 K lie very far apart. In PBEsol, VASP with BoltzTraP2 repeated 131 cells of up to 8 atoms within a median 2.5% for equal paths and 5% for equal times, though a tenth were over about 20% off, and the worst 73%. The finer settings moved the mean transverse magnetoresistance at 100 T nm by a median 0.3% of itself and up to 20%, where it's over 0.001%. HSE06's k-mesh is twice as coarse as the others', and neither it nor the phonons' meshes were tested.", "lab_check": "Our Hall coefficients missed their lab check, which was fixed beforehand for equal paths. In 15 nonmagnetic compounds at room temperature, two of them silicides and none an aluminide, the main method's differed from the measured ones by a median 59%, with one sign wrong, and 5 of 14 elements' signs were wrong too. For equal times the compounds' differed by 57%, with no sign wrong. With the phonons' own scattering they differed by 39%, with no sign wrong, in the 14 that gave a value. Most of the measurements are of films or were read off figures, and three doubtful ones were left out. Other studies of three of our worst misses, which we looked for only afterwards, differ from those used by up to tenfold and lie nearer to ours, so these figures may overstate our errors up to twofold.", "doubts": ["Some of these results are doubtful; see the notes after them."], "with_the_phonons'_scattering": "Its phonons weren't calculated, so its stability is unchecked too.", "Hall_coefficient_at_295_K_for_assumed_scattering_1e-10_m3_C": {"r²SCAN": {"equal_mean_free_paths": {"field along a": 13.4, "field along b": 1.21, "field along c": -1.72, "mean": 4.29}, "equal_relaxation_times": {"field along a": 10.6, "field along b": 0.789, "field along c": -2.83, "mean": 2.86}}, "PBEsol": {"equal_mean_free_paths": {"field along a": 10.2, "field along b": 0.965, "field along c": -3.2, "mean": 2.64}, "equal_relaxation_times": {"field along a": 7.27, "field along b": 0.597, "field along c": -3.61, "mean": 1.42}}, "LAK": {"equal_mean_free_paths": {"field along a": 16.0, "field along b": 1.28, "field along c": -1.04, "mean": 5.41}, "equal_relaxation_times": {"field along a": 13.8, "field along b": 0.828, "field along c": -2.49, "mean": 4.04}}, "HSE06": {"equal_mean_free_paths": {"field along a": 16.8, "field along b": 1.24, "field along c": -2.41, "mean": 5.2}, "equal_relaxation_times": {"field along a": 14.8, "field along b": 0.81, "field along c": -3.35, "mean": 4.09}}, "r²SCAN with spin–orbit coupling": {"equal_mean_free_paths": {"field along a": 13.6, "field along b": 1.21, "field along c": -1.8, "mean": 4.35}, "equal_relaxation_times": {"field along a": 10.5, "field along b": 0.79, "field along c": -2.88, "mean": 2.81}}}, "its_mean_for_equal_paths": {"sign": "All 5 methods with a value have it positive, though they share that assumption.", "range_across_methods_1e-10_m3_C": 2.77, "as_percent_of_their_mean_size": 63.0}, "from_that_mean": {"r²SCAN": {"sign": "as of holes", "Hall_density_1e22_per_cm3": 1.46, "Hall_density_per_atom": 0.255, "Hall_mobility_for_each_nm_of_path_cm2_V_s": 2.71}, "PBEsol": {"sign": "as of holes", "Hall_density_1e22_per_cm3": 2.36, "Hall_density_per_atom": 0.414, "Hall_mobility_for_each_nm_of_path_cm2_V_s": 1.72}, "LAK": {"sign": "as of holes", "Hall_density_1e22_per_cm3": 1.15, "Hall_density_per_atom": 0.202, "Hall_mobility_for_each_nm_of_path_cm2_V_s": 3.39}, "HSE06": {"sign": "as of holes", "Hall_density_1e22_per_cm3": 1.2, "Hall_density_per_atom": 0.21, "Hall_mobility_for_each_nm_of_path_cm2_V_s": 3.21}, "r²SCAN with spin–orbit coupling": {"sign": "as of holes", "Hall_density_1e22_per_cm3": 1.44, "Hall_density_per_atom": 0.251, "Hall_mobility_for_each_nm_of_path_cm2_V_s": 2.73}}, "by_band_in_r²SCAN_for_equal_paths": {"about": "The bands near the Fermi level, upwards in energy, but for those with next to no part. Two that a screw axis sticks together on a face of the zone count as one.", "bands": [{"percent_of_the_conductivity": 18.4, "part_of_the_mean_Hall_coefficient_1e-10_m3_C": 1.19}, {"percent_of_the_conductivity": 33.9, "part_of_the_mean_Hall_coefficient_1e-10_m3_C": 0.006}, {"percent_of_the_conductivity": 47.7, "part_of_the_mean_Hall_coefficient_1e-10_m3_C": 3.09}]}, "magnetoresistance": {"about": "The rise of the resistivity in a field, in % and to no finer than 0.001, for equal paths. It depends only on the field times the path. A mean is over fields and currents along x, y and z. These values have no lab check.", "transverse_mean": {"r²SCAN": {"100 T nm": 1.8, "1000 T nm": 52.0}, "PBEsol": {"100 T nm": 1.3, "1000 T nm": 44.0}, "LAK": {"100 T nm": 1.9, "1000 T nm": 57.0}, "HSE06": {"100 T nm": 1.7, "1000 T nm": 54.0}, "r²SCAN with spin–orbit coupling": {"100 T nm": 1.8, "1000 T nm": 54.0}}, "longitudinal_mean": {"r²SCAN": {"100 T nm": 0.67, "1000 T nm": 15.0}, "PBEsol": {"100 T nm": 0.57, "1000 T nm": 15.0}, "LAK": {"100 T nm": 0.7, "1000 T nm": 15.0}, "HSE06": {"100 T nm": 0.66, "1000 T nm": 16.0}, "r²SCAN with spin–orbit coupling": {"100 T nm": 0.61, "1000 T nm": 13.0}}, "in_r²SCAN_at_100_T_nm": {"field along x": {"current along x": 0.18, "current along y": 2.3, "current along z": 0.82}, "field along y": {"current along x": 0.32, "current along y": 1.5, "current along z": 1.6}, "field along z": {"current along x": 0.46, "current along y": 5.2, "current along z": 0.31}}}, "Fermi_surface": {"r²SCAN": {"rho_lambda_1e-16_ohm_m2": {"along a": 8.42, "along b": 54.6, "along c": 19.1, "mean": 15.8}, "mean_speed_1e5_m_s": 4.49, "ballistic_conductance_1e15_S_m2": {"(001)": 0.403, "(100)": 0.707, "(010)": 0.222, "(110)": 0.681, "(101)": 0.676, "(011)": 0.358, "(111)": 0.655}}, "PBEsol": {"rho_lambda_1e-16_ohm_m2": {"along a": 8.59, "along b": 46.7, "along c": 17.5, "mean": 15.4}, "mean_speed_1e5_m_s": 4.07, "ballistic_conductance_1e15_S_m2": {"(001)": 0.432, "(100)": 0.7, "(010)": 0.238, "(110)": 0.677, "(101)": 0.675, "(011)": 0.385, "(111)": 0.655}}, "LAK": {"rho_lambda_1e-16_ohm_m2": {"along a": 8.29, "along b": 56.8, "along c": 20.1, "mean": 16.0}, "mean_speed_1e5_m_s": 4.69, "ballistic_conductance_1e15_S_m2": {"(001)": 0.389, "(100)": 0.714, "(010)": 0.216, "(110)": 0.688, "(101)": 0.68, "(011)": 0.345, "(111)": 0.659}}, "HSE06": {"rho_lambda_1e-16_ohm_m2": {"along a": 8.4, "along b": 61.3, "along c": 20.0, "mean": 16.2}, "mean_speed_1e5_m_s": 5.45, "ballistic_conductance_1e15_S_m2": {"(001)": 0.388, "(100)": 0.703, "(010)": 0.206, "(110)": 0.677, "(101)": 0.672, "(011)": 0.343, "(111)": 0.65}}, "r²SCAN with spin–orbit coupling": {"rho_lambda_1e-16_ohm_m2": {"along a": 8.4, "along b": 55.8, "along c": 19.4, "mean": 15.9}, "mean_speed_1e5_m_s": 4.46, "ballistic_conductance_1e15_S_m2": {"(001)": 0.396, "(100)": 0.707, "(010)": 0.219, "(110)": 0.681, "(101)": 0.675, "(011)": 0.353, "(111)": 0.654}}}, "at_0_K": {"Hall_coefficient_1e-10_m3_C": {"r²SCAN": {"equal_mean_free_paths": {"field along a": 12.0, "field along b": 1.21, "field along c": -1.71, "mean": 3.83}, "equal_relaxation_times": {"field along a": 10.1, "field along b": 0.896, "field along c": -2.81, "mean": 2.73}}}, "largest_change_of_a_component_with_finer_meshes_and_sheets_in_r²SCAN": {"equal_mean_free_paths": {"1e-10_m3_C": 0.031, "percent_of_the_largest_component": 0.3}, "equal_relaxation_times": {"1e-10_m3_C": 0.034, "percent_of_the_largest_component": 0.3}}}, "copper_calculated_likewise": {"Hall_coefficient_at_295_K_1e-10_m3_C": {"with_the_phonons'_scattering": {"r²SCAN": -0.399, "PBEsol": -0.389, "RPBE": -0.477}, "equal_mean_free_paths": {"r²SCAN": -0.357, "PBEsol": -0.358, "LAK": -0.35, "HSE06": -0.375}, "equal_relaxation_times": {"r²SCAN": -0.452, "PBEsol": -0.453, "LAK": -0.444, "HSE06": -0.472}}, "transverse_magnetoresistance_at_100_T_nm_percent": {"r²SCAN": 0.027, "PBEsol": 0.027, "LAK": 0.027, "HSE06": 0.028}}, "structure_in_r²SCAN": {"conventional_cell": {"lengths_A": [3.3696, 11.546, 8.9921], "angles_deg": [90.0, 90.0, 90.0]}, "primitive_vectors_A": [[1.6848, -5.773, 0.0], [1.6848, 5.773, 0.0], [0.0, 0.0, 8.9921]], "fractional_sites": [["Zr", 0.9548, 0.0452, 0.25], ["Zr", 0.0452, 0.9548, 0.75], ["Zr", 0.6267, 0.3733, 0.0424], ["Zr", 0.3733, 0.6267, 0.5424], ["Zr", 0.6267, 0.3733, 0.4576], ["Zr", 0.3733, 0.6267, 0.9576], ["Al", 0.2527, 0.7473, 0.25], ["Al", 0.7473, 0.2527, 0.75], ["N", 0.0, 0.0, 0.0], ["N", 0.0, 0.0, 0.5]]}, "notes_on_the_results": {"doubts": ["In HSE06 the program warned of a possible lower state, with a gap or unpaired spins, though true metals can get that warning too. None was searched for.", "In r²SCAN its ρλ differs 6.5-fold between directions, so a polycrystal's Hall coefficient can lie far from this mean."]}, "run_times": ["r²SCAN relaxation of the crystal, with a search for lower electronic states, in our DFT code (10 atoms): 273 s on 32 vCPUs (AMD EPYC).", "r²SCAN Fermi sheets at 295 K, with their orbits in a magnetic field, in our DFT code (10 atoms): 201 s on 16 vCPUs (AMD EPYC).", "r²SCAN Fermi sheets at 0 K, with their orbits in a magnetic field, in our DFT code, 2 runs (10 atoms): 93 to 135 s each on 16 vCPUs (AMD EPYC, Intel Xeon).", "PBEsol Fermi sheets at 295 K, with their orbits in a magnetic field, in our DFT code (10 atoms): 161 s on 16 vCPUs (AMD EPYC 9755).", "LAK Fermi sheets at 295 K, with their orbits in a magnetic field, in our DFT code (10 atoms): 236 s on 16 vCPUs (AMD EPYC).", "HSE06 Fermi sheets at 295 K, with their orbits in a magnetic field, in our DFT code (10 atoms): 549 s on 16 vCPUs (Intel Xeon).", "r²SCAN with spin–orbit coupling Fermi sheets at 295 K, with their orbits in a magnetic field, in our DFT code, in which at least one calculation stopped for want of memory: 156 s on 16 vCPUs (AMD EPYC).", "r²SCAN with spin–orbit coupling Fermi sheets at 295 K, with their orbits in a magnetic field, in our DFT code (10 atoms): 125 s on 16 vCPUs (Intel Xeon).", "r²SCAN with spin–orbit coupling Fermi sheets at 295 K, for the sum over their triangles, in our DFT code (10 atoms): 270 s on 16 vCPUs (Intel Xeon)."]}